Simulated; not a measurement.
{"film": "amorphous In–Zn oxide (In:Zn = 1:3)", "defect": "one H in an oxygen vacancy", "method": "Plane-wave PAW DFT in VASP 6.6.1, with the potentials In_d, Ga_d_GW, Zn, O and H, at 450 eV, in a periodic amorphous cell of about 72 metal atoms, made self-consistent at the one k-point (¼, ¼, ¼). Each run begins with a rough one in PBEsol, which in a charged cell gives a BRMIX warning, as it starts from neutral atoms. Every run is a single point at a structure that r²SCAN relaxed in our DFT code, in a cell that a learned potential had quenched. A defect's structure is a minimum from a search about one site. It needn't be the lowest there, nor its charge the stable one. The cell has one defect for about 100 O, and a uniform background cancels any charge. Its O are matched to the perfect film's by the least movement, which also names any vacant site, and a distance from the defect is from the nearest of that site and its H. r²SCAN and LAK are meta-GGAs, and HSE06 is a screened hybrid. A quadrupole coupling, as NMR sees it, is C_Q = eQV_zz/h, where V_zz is the largest principal value in size of the electric field gradient at the nucleus, with the atoms at rest and no spin. η is that tensor's asymmetry, from 0 to 1, and near 1 the sign of C_Q means little. Q is 2.85783 for ²H, −25.58 for ¹⁷O, 772 for ¹¹⁵In, 107 for ⁷¹Ga and 122 for ⁶⁷Zn, in mb (Pyykkö, Mol. Phys. 116, 1328, 2018), the last good to 8%. The cores are frozen, so their polarisation is left out. The atoms described are any H, any hydroxyl's O, the nearest metal to any H on metal and, where electrons are trapped, the nearby metal or pair of metals whose spheres gain most s electrons in r²SCAN. Beside an H, those must also match the metals that hold the electrons in our DFT code. If that leaves no O or no metal, the most changed one is added, which is that within 4 Å whose 1s level the defect moves most, up or down. In, Ga and Zn count as bonded to O within 2.65, 2.35 and 2.5 Å, and to H within 2.45, 2.2 and 2.25, and H to O within 1.3.", "film's_making": "The film is modelled by 7 cubic, periodic and stoichiometric cells of 153 atoms, with no surface and no hydrogen of their own. A learned potential cooled each from a melt, at 30 K/ps from 1,900 to 700 K, at no pressure. Most compositions were cooled more slowly, but those like this one then tend to crystallise. 3 more of this film's cells were dropped for beginning to crystallise. r²SCAN relaxed the cells to zero pressure, though a cube keeps a shear stress of about 1 GPa, and aged them: it put a vacancy (neutral, and +2) or a proton at each O, or a hydride beside each metal atom, relaxed, undid that and relaxed again, and kept any form that was over 0.04 eV lower with no O–O or metal–metal bond. A wider search can still find lower ones. A sputtered or ALD film isn't made so, and its structure may differ.", "known_errors": "Against PySCF's r²SCAN with all electrons in 11 small molecules, the gradients at In, Ga and Zn were on average 10 to 12% too small with the usual potentials, and 2 to 4% with semicore ones, which free the next s and p shells. With either they were about 4% too small at O, and 3% too large at H. In four cells of amorphous InGaZnO₄, semicore potentials raised In's by 10%, Ga's by 9% and Zn's by 4%. No value here is corrected for that. In five defects' cells with the usual potentials, a cutoff of 600 eV or four k-points moved an element's in r²SCAN by under 1% on average. No larger cell was tried, and no second code has repeated a film.", "lab_check": "Against seven measured couplings of Zn, Ga and O in crystalline oxides and hydroxides, r²SCAN's median miss was 20%, which misses our bar of 15%, LAK's 20% and HSE06's 18%. r²SCAN's were 20 to 26% too small at three Ga, 43% at the one Zn, and up to 17% too large at three O. With semicore potentials, which we tried afterwards, its median miss was 18%. We found none at In or H, or in a film.", "series": "Quadrupole couplings: single H atoms in oxygen vacancies in amorphous In–Zn oxide (In:Zn = 1:3)", "cell": {"name": "cell 1, site 129", "atoms_with_no_defect": "In18 Zn54 O81", "side_Å": 12.35, "film's_density_g/cm³": 6.03}, "charge": "+1", "hydrogen_is": "H on metal", "metals_about_the_vacant_site_in_the_perfect_film": "In3Zn", "atoms_within_4_Å_of_the_defect_or_described_below,_by_their_numbers_in_this_cell,_xyz_in_Å": "the vacant site: -0.21 0.28 -0.50; H 152: 0.00 0.00 0.00; Zn 24: -1.15 0.26 1.32; In 6: 1.85 0.18 0.20; In 17: -0.04 -0.36 -2.48; O 132: -1.86 0.49 -2.09; O 136: -0.94 2.24 0.77; O 119: 1.84 -0.86 -1.77; In 8: -1.79 2.35 -1.14; O 143: -1.29 -2.30 -0.57; Zn 71: -2.74 -0.92 -1.02; O 78: -0.22 -0.42 2.89; O 140: 1.99 2.18 -0.85; O 120: 1.97 -1.88 1.09; O 111: -2.94 -0.27 0.82; O 74: 1.80 1.54 1.95; Zn 18: 0.96 2.87 0.67; In 1: 0.57 -3.21 0.27; O 80: -0.34 2.97 -2.56; Zn 64: 1.72 -1.24 2.94; O 98: -0.78 -3.07 1.98; Zn 39: 0.58 1.27 3.49; O 142: 0.75 0.58 -4.14; O 106: -1.07 -1.91 -3.57; Zn 48: -2.46 -2.94 0.87; O 134: 3.93 0.40 0.10", "nuclei": [{"nucleus": "²H of atom 152", "is": "an H on metal", "neighbours_(and_how_many_O_each_metal_has)": "Zn at 1.77 Å (3 O), In at 1.87 Å (5 O); nearest O at 2.55 and 2.69 Å", "C_Q_MHz": {"r²SCAN": 0.045, "LAK": 0.047, "HSE06": 0.047}, "η": {"r²SCAN": 0.62, "LAK": 0.63, "HSE06": 0.63}}, {"nucleus": "¹⁷O of atom 136", "is": "the most changed O within 4 Å", "neighbours_(and_how_many_O_each_metal_has)": "Zn at 1.93 Å (4 O), Zn at 2.00 Å (4 O), Zn at 2.07 Å (3 O), In at 2.10 Å (5 O)", "from_the_defect_Å": 2.45, "in_the_perfect_film": "Zn at 1.89 Å (4 O), Zn at 2.02 Å (4 O), In at 2.10 Å (6 O), Zn at 2.14 Å (4 O)", "moved_from_there_Å": 0.16, "in_the_perfect_film_in_r²SCAN": {"C_Q_MHz": 1.92, "η": 0.46}, "C_Q_MHz": {"r²SCAN": 1.61, "LAK": 1.58, "HSE06": 1.65}, "η": {"r²SCAN": 0.57, "LAK": 0.47, "HSE06": 0.69}}, {"nucleus": "⁶⁷Zn of atom 24", "is": "the nearest metal to an H on metal", "neighbours": "O at 1.93, 1.95 and 2.07 Å; H at 1.77 Å; nearest metal Zn at 2.96 Å", "from_the_defect_Å": 1.77, "in_the_perfect_film": "O at 1.95, 1.97, 2.02 and 2.14 Å; nearest metal Zn at 2.97 Å", "moved_from_there_Å": 0.11, "in_the_perfect_film_in_r²SCAN": {"C_Q_MHz": 20.7, "η": 0.71}, "C_Q_MHz": {"r²SCAN": 24.4, "LAK": 24.7, "HSE06": 24.9}, "η": {"r²SCAN": 0.66, "LAK": 0.66, "HSE06": 0.69}}], "other_atoms_within_4_Å": {"columns": "the atom (and its neighbours), its distance from the defect in Å, C_Q in MHz in the perfect film in r²SCAN, the same here in r²SCAN, LAK and HSE06, and η here in r²SCAN", "rows": ["In 6 (5 O and 1 H, was 6 O) 1.87 -233 -216 -217 -223 0.57", "In 17 (4 O, was 5 O) 2.09 228 -288 -285 -307 0.55", "O 132 (In2Zn, was In2Zn2) 2.30 -1.93 2.74 2.49 2.92 0.91", "O 119 (In3Zn, was In3Zn2) 2.66 1.81 5.58 5.24 5.87 0.71", "In 8 (5 O, was 6 O) 2.69 265 160 159 168 0.29", "O 143 (InZn3) 2.70 3.15 2.60 2.47 2.69 0.96", "Zn 71 (4 O) 2.85 -20.6 17.3 17.7 17.8 0.94", "O 78 (InZn3) 2.92 3.14 3.24 3.05 3.36 0.36", "O 140 (InZn3) 2.93 3.15 3.16 2.88 3.37 0.63", "O 120 (In2Zn2) 2.93 3.18 3.19 3.03 3.35 0.92", "O 111 (InZn2, was InZn3) 3.06 4.44 4.63 4.40 4.80 0.31", "O 74 (InZn3) 3.06 -3.25 2.89 2.78 2.98 0.93", "Zn 18 (4 O) 3.08 13.8 14.1 14.6 -14.7 1.00", "In 1 (5 O) 3.28 246 204 203 214 0.82", "O 80 (InZn3) 3.40 -2.17 2.10 2.00 -2.20 0.93", "Zn 64 (4 O) 3.63 16.6 15.6 16.1 15.9 0.46", "O 98 (In3Zn) 3.74 -1.78 -1.57 -1.48 -1.68 0.40", "Zn 39 (4 O) 3.76 -10.9 9.6 9.8 9.8 0.33", "O 142 (InZn3) 3.78 2.77 2.25 2.25 2.27 0.39", "O 106 (InZn3) 3.87 -2.96 -2.96 -2.84 -3.07 0.69", "Zn 48 (4 O) 3.93 -24.8 -24.3 -24.8 -25.4 0.55", "O 134 (In3Zn) 3.95 -4.16 -4.08 -3.92 -4.29 0.72"]}, "run_times": ["r²SCAN ground state, with core levels and field gradients, in VASP, 2 runs (153 atoms): 464 to 481 s each on 16 vCPUs (AMD EPYC).", "LAK ground state, with core levels and field gradients, in VASP (153 atoms): 636 s on 16 vCPUs (AMD EPYC).", "HSE06 ground state, with core levels and field gradients, in VASP (153 atoms): 2,156 s on 16 vCPUs (AMD EPYC)."]}